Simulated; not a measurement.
{"formula": "In6AsO12", "space_group": "R-3", "property": "magnetic ground state among collinear orders", "method": {"name": "r²SCAN", "program": "dft", "known_error": "On oxides and halides that come out as metals without a U in our tests, it told rightly whether a magnet has a net moment or is an antiferromagnet in 25 of 44, and gave moments to 32 of 38 that have no magnetic order. Its competing phases and elements may have used any of our builds. Put on one zero, their energies agreed within 0.13 meV per atom in nine of ten, but about one magnetic run in fifty ended in another state."}, "notes": ["The moments are spins alone, and a site's is that within a sphere whose radius is about 0.4 of its atom's shortest bond.", "A label such as O1 counts that element's sites, in the structure's order.", "r²SCAN can give a metal moments that are too large, or that the real one lacks, and can choose the wrong order."], "caution": "Some of these results are doubtful; see the notes after them.", "values": {"magnetic_order": "ferromagnetic", "kind_of_order_is_decided_in_this_method": false, "net_moment_μB_per_formula_unit": 1.0, "magnetisation_T": 0.051, "site_moments_μB": {"O1": 0.03, "O2": 0.13}, "spin_polarisation_at_fermi_level_percent": -95, "whole_band_gap_of_the_insulating_spin_eV": 2.16, "list_of_orders": [{"order": "parallel spins", "energy_meV_per_magnetic_atom": 0}, {"order": "no moments", "energy_meV_per_magnetic_atom": 10.9}]}, "structure": {"cell": {"a": 9.364, "c": 8.964}, "sites": [["In", "18f", 0.0423, 0.2552, 0.6486], ["As", "3a", 0, 0, 0], ["O", "18f", 0.0256, 0.2237, 0.399], ["O", "18f", 0.0357, 0.181, 0.8887]], "relaxed_in": "r²SCAN", "starting_structure": "a calculated one from the Alexandria database"}, "ground_state": {"method": "r²SCAN", "program": "dft", "energy_above_hull_meV_per_atom": 85}, "notes_on_the_results": {"notes": ["By their coarse meshes of k-points, the list's energies can be several meV off.", "The polarisation is averaged over about 0.1 eV, and is negative since it favours the minority spin.", "The magnetic order is undecided, since a rougher run with opposed spins, which are slight within the atomic spheres, ended near or below parallel spins and wasn't followed up. The values are for the lowest of the other states.", "No state is clearly lower than this one, of those found from seven collinear starts. The list's distances and energies, per magnetic atom, are from rougher runs with fewer k-points, on the structure relaxed from parallel spins. With the two compared states relaxed and with the full k-points, the best other state lies 7.8 meV per magnetic atom higher. One rougher run, whose opposed spins are slight within the atomic spheres, ended 3.4 meV per magnetic atom above parallel spins, and isn't counted among the other states. So parallel spins may lead by less or not at all. The atoms that count as magnetic here are half of the O.", "The ground state's Fermi level lies about 0.1 eV below a gap of about 1.9 eV, with 1 hole between them for every 19 atoms. It is a half-metal, with its gap in the majority spin. The crystal's carriers and moments are those of holes in its anions' p bands. A functional without exact exchange spreads such holes too far, and so can a hybrid on the same symmetric structure. A real crystal would probably trap them, on single anions or in bonds between two, and not be a magnetic metal."]}}